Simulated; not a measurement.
{"formula": "TiMnRuAl", "space_group": "F-43m", "property": "relaxed structure and formation energy", "method": {"name": "r²SCAN", "program": "dft", "known_error": "On magnetic metals in our tests, it missed measured formation enthalpies by 0.08 eV per atom and volumes by 2% on average. Its competing phases and elements may have used any of our builds. Put on one zero, their energies agreed within 0.13 meV per atom in nine of ten, but about one magnetic run in fifty ended in another state."}, "notes": ["A learned potential took the relaxation's first steps, and DFT finished it. No distortion of lower symmetry was looked for, except any that an order of spins or orbitals brings, so the crystal may be unstable against one.", "The hull is built from a list of measured and predicted phases of these elements, in the same method. Most of those were relaxed by a learned potential and then loosely by DFT, which in a few left the potential's cell as it was.", "In our tests the cohesive energies of 22 transition metals missed by 0.4 eV per atom on average, and a compound carries its elements' errors in proportion.", "The states at the Fermi level are averaged over about 0.1 eV.", "Our list of phases has no other structure of this formula, so none was compared.", "r²SCAN can give a metal moments that are too large, or that the real one lacks, and can choose the wrong order."], "caution": "Some of these results are doubtful; see the notes after them.", "structure": {"cell": {"a": 6.07}, "sites": [["Ti", "4a", 0, 0, 0], ["Mn", "4c", 0.25, 0.25, 0.25], ["Ru", "4d", 0.75, 0.75, 0.75], ["Al", "4b", 0.5, 0.5, 0.5]], "relaxed_in": "r²SCAN", "before_relaxation": {"source": "a calculated one from the Open Quantum Materials Database", "space_group": "F-43m", "cell": {"a": 6.03}, "sites": [["Ti", "4a", 0, 0, 0], ["Mn", "4c", 0.25, 0.25, 0.25], ["Ru", "4d", 0.75, 0.75, 0.75], ["Al", "4b", 0.5, 0.5, 0.5]]}}, "values": {"formation_energy_eV_per_atom": -0.58, "energy_above_hull_meV_per_atom": 16, "cohesive_energy_eV_per_atom": 5.03, "band_gap_eV": 0.0, "states_at_fermi_level_per_eV_per_atom": 0.48, "unenhanced_sommerfeld_coefficient_mJ_per_K2_per_mol_of_atoms": 1.13, "density_g_per_cm3": 6.86, "volume_Å3_per_atom": 13.98, "magnetic_order": "antiferromagnetic", "kind_of_order_is_decided_in_this_method": true, "net_moment_μB_per_formula_unit": 0.0, "dimensions_of_bonding": 3, "is_polar": false, "nearest_neighbours_Å": {"Ru–Al": 2.63, "Ti–Mn": 2.63}, "neighbours": {"Ti": "4 Mn at 2.63 Å, 4 Ru at 2.63 Å and 6 Al at 3.04 Å", "Mn": "4 Ti at 2.63 Å, 4 Al at 2.63 Å and 6 Ru at 3.04 Å", "Ru": "4 Al at 2.63 Å, 4 Ti at 2.63 Å and 6 Mn at 3.04 Å", "Al": "4 Ru at 2.63 Å, 4 Mn at 2.63 Å and 6 Ti at 3.04 Å"}, "lowest_mixture_of_other_formulas": [{"formula": "Ti3Mn8Al5", "space_group": "I4/mmm", "share_of_atoms": 0.412, "formation_energy_eV_per_atom": -0.321, "structure_is_from": "our own calculations"}, {"formula": "Ti3Ru4Al", "space_group": "I4/mmm", "share_of_atoms": 0.382, "formation_energy_eV_per_atom": -0.865, "structure_is_by_analogy": true}, {"formula": "TiRu2Al2", "space_group": "I4/mmm", "share_of_atoms": 0.147, "formation_energy_eV_per_atom": -0.831, "structure_is_from": "our own calculations"}, {"formula": "Mn3Al", "space_group": "I4/mmm", "share_of_atoms": 0.059, "formation_energy_eV_per_atom": -0.186, "structure_is_from": "our own calculations"}], "energy_above_that_mixture_meV_per_atom": 16}, "notes_on_the_results": {"notes": ["The formation energy is relative to ω-Ti (lower in r²SCAN than its usual form), antiferromagnetic δ-Mn (lower in r²SCAN than its usual form), hcp Ru and fcc Al.", "In its magnetic order, a distortion shifts atoms by up to 0.02 Å, which is averaged out in the structure that is given."]}, "run_times": {"relaxation_and_ground_state": ["The learned potential PET-OMat, first guess at the structure, which DFT may not use (4 atoms): 9 s on 4 vCPUs (AMD EPYC).", "r²SCAN single point (4 atoms, 6×6×6 k-mesh, spin-polarised): 9 s on 4 vCPUs (AMD EPYC).", "r²SCAN relaxation (4 atoms, 9×9×9 k-mesh, spin-polarised, 10 steps): 24 s on 4 vCPUs (AMD EPYC).", "r²SCAN relaxation, 4 runs (spin-polarised): from 11 s (8 atoms, 392 k-points, 5 steps) to 27 s (16 atoms, 200 k-points, 6 steps) on 16 vCPUs (AMD EPYC), summing to 70 s.", "r²SCAN single point, 7 runs (spin-polarised, light settings): from 5 s (4 atoms, 8×8×8 k-mesh) to 26 s (16 atoms, 128 k-points) on 4 vCPUs (AMD EPYC), summing to 1.8 min.", "r²SCAN single point, 2 runs (spin-polarised): 19 s (8 atoms, 2,048 k-points) and 32 s (16 atoms, 1,024 k-points) on 16 vCPUs (AMD EPYC).", "r²SCAN single point with band energies (16 atoms, 1,024 k-points, bands at 111 k-points, spin-polarised): 53 s on 16 vCPUs (AMD EPYC).", "Together these used 56 vCPU-minutes."]}}